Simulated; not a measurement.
{"property": "capture of carriers at a defect's level", "host": "hexagonal La₂O₃", "formula": "La2O3", "space_group": "P-3m1", "defect": "Zr on a site of La", "symbol": "Zr_La", "level": "(+1/0)", "series": ["Capture at the levels of Zr_La in hexagonal La₂O₃", "Capture at the (+1/0) level of Zr_La in hexagonal La₂O₃, alone and with a neighbouring defect", "Capture at the (+1/0) level of defects on a site of La in hexagonal La₂O₃", "Capture at the (+1/0) level of Zr on a cation's site, in several hosts"], "method": "Every value is calculated by DFT, and not measured, in our plane-wave PAW DFT code. Each is under its method's name: the screened hybrid HSE06; DD-r²SCAN, which is r²SCAN with a share of 1/ε∞ = 0.225 of unscreened exact exchange; the middle-range hybrid HISS; or plain r²SCAN, whose gap is too narrow. The cell has 120 sites, on r²SCAN's lattice, with one mean-value k-point and smooth cutoffs centred on 510 eV (HSE06 and HISS) and 540 eV (DD-r²SCAN and r²SCAN). Each charge's start came from a search of many sites, shapes and spins in r²SCAN and HSE06, on an earlier build. HSE06 relaxed those starts. To find two states that a downhill path joins, one charge's structure is then given the other charge and relaxed. Each method relaxed both states at those spins, and followed each along the line through the minima, with closed shells kept unpolarised. Lower electronic states were searched for at both minima's structures, and not at the other points. The points take a looser SCF tolerance than the default, which moved a test's energy by under 0.2 meV. Where the carrier leaves its orbital on the defect, the difference of the two curves is extended as a straight line. Levels have Kumagai and Oba's correction (Phys. Rev. B 89, 195205), and count from that method's own band edges. The ions beyond the cell are added, as a second vibration that a point charge displaces, to the relaxation energies, Huang–Rhys factors, light, barriers and cross-sections. Cross-sections follow Alkauskas, Yan and Van de Walle (Phys. Rev. B 90, 075202), on each method's anharmonic curves. All take HSE06's electron–phonon coupling with the bands within 26 meV of the edge, uncorrected for the cell's charge, and a point charge's Sommerfeld factor at HSE06's harmonic mean mass. That analysis is by our own code. There is no spin–orbit coupling, dispersion term, vibrational entropy or narrowing of the gap by vibrations.", "lab_check": {"result": "This kind missed most of the marks that were set before it was compared with measurements. Only its levels passed. The figures are HSE06's, mostly for Si, Ge and GaN, and no gate oxide or silicon nitride was checked.", "levels": "Passed in HSE06 and DD-r²SCAN, and missed in the other two. 55 of 57 were found, and missed by 0.13 eV on average (10% of the gap), and by up to 0.67. DD-r²SCAN's missed by 0.13, HISS's by 0.18 and r²SCAN's by 0.28. Differences within a host missed by 0.14 eV, which is 90% of their mean size, though those over 0.2 eV had the right sign in 93% of pairs. The only three in oxides (Ga₂O₃ and ZnO) were all about 0.4 eV too shallow (34 to 71% of their depth). HSE06's gaps of GaN and AlN are 8% too narrow, and the other hybrids' 5 to 16% too wide. Oxides' gaps may be further off.", "relaxation_energies": "Missed. 20 were too large by 0.17 eV on average (53% of the measured mean), as an offset and not a factor, and the other hybrids' were larger still. In GaN about 0.07 eV of that comes from how the measured ones are defined. Changes within a host were good to 28%, and those over 0.1 eV had the right sign in 96% of pairs. Ten phonon energies were 37% too low, largely as they leave out the ions beyond the cell.", "light": "Missed. All 16 energies were too low, by 0.45 eV on average (17%; DD-r²SCAN's missed by 12% and HISS's by 11%) and by up to 1.3 in ZnO, though changes over 0.2 eV within a host all had the right sign. Ten widths in GaN were within 11% on average, but their order was unreliable.", "cross_sections": "Missed badly. 30 of 44 got a value. The 16 that release under three times their relaxation energy were off by a median factor of 10, and by up to 10⁵. The other 14 were off by a median factor of about 6,000, and by up to 10¹⁰ or more, nearly all too low, as were all 7 at attractive centres.", "barriers": "Missed. The cross-sections' own had a value for only 11, which missed by 0.02 eV on average, or as much as their size. Of the 16 classical barriers on the curves, 8 were under 0.1 eV, and the rest were 0.12 to 2.3 eV. So a high barrier or a small cross-section here doesn't show that the real capture is slow."}, "known_error": "A random sample, of 69 levels of 25 defects, was repeated in HSE06 in a cell about twice as large, at one k-point. In gaps over 2 eV the levels moved by 0.3% of the gap on average, the relaxation energies by 1.5% of their mean and the barriers by 5% of theirs. In narrower gaps those were 1.3%, 7% and 27%, the last mostly in a few cases. Cross-sections typically moved under twofold, but at worst by over 10⁵ (in Ge). By the later, fuller set of those repeats, about one in nine distances between the minima, and one in seven Huang–Rhys factors, moved by 10% or more. Searching 26 crossings in all coordinates changed their barriers by about 20% of their mean, and lowered 5 by over 0.1 eV. In a small cell, VASP's HSE06 repeated 172 sums of the two relaxation energies to 0.3% of their mean in the wider gaps, and to 0.5% in the narrower. In one more it ended in another electronic state, and was 55% higher. A barrier that rests on an extended curve is rough. Searching 61 defects again, with three times the random moves, found a lower state at 7 of their 183 stable charges (4%).", "definitions": "Q is the mass-weighted distance along the straight line from the higher charge's minimum (x = 0) to the lower's (x = 1). A charge's relaxation energy is its energy at the other's structure above its own minimum. Its phonon energy is from the cell's curvature along Q about that minimum, and its Huang–Rhys factor counts the phonons in its relaxation. A barrier on the curves is the least classical energy at which the two states meet, with the carrier at its band's edge. Tunnelling or a crossing off the line can make a real activation energy far lower, and a repulsive centre's field adds to it. Marcus's is (released − λ)²/4λ, for the mean relaxation energy λ, where the two are within twofold. A capture is inverted if it releases more than the final charge's relaxation energy. Light's energies are vertical ones, between the level and that band's edge. They're given where they lie in the gap and both charges keep the carrier on the defect, and don't show that it glows. A width is at half height, for a Gaussian. It takes one vibration along the line for all those in the cell, and so is narrower than they would give wherever soft and stiff ones both take part. A cross-section is for direct capture by many phonons alone, into one final structure, and is the coefficient over √(3kT/m), with the density-of-states mass. It leaves out capture through excited or hydrogen-like states, other vibrations, Auger capture and light, so a real one can be far larger. The carrier is taken to be in its band, though many oxides trap holes by themselves. A host's atom between the sites, with an empty site beside it, has sometimes just swung aside by about 1 Å, with its bonds whole. A small v is a vacancy.", "notes_with_values_in_HSE06_unless_they_name_another_method": ["In this host HSE06 traps a hole with no defect, about 0.29 eV from its band's edge. So a defect binds one only by as much as its level is deeper than that.", "Some of these results are doubtful; see the notes after them."], "band_gap_eV": {"HSE06": 5.24, "DD-r²SCAN": 6.03, "HISS": 5.89, "r²SCAN": 4.23}, "level_above_valence_band_eV": {"HSE06": 4.74, "DD-r²SCAN": 5.25, "HISS": 5.4, "r²SCAN": 4.0}, "distance_between_the_minima_u½Å": {"HSE06": 2.86, "DD-r²SCAN": 2.85, "HISS": 2.83, "r²SCAN": 2.62}, "longest_move_of_an_atom_Å": {"HSE06": 0.13, "DD-r²SCAN": 0.15, "HISS": 0.15, "r²SCAN": 0.13}, "part_of_each_relaxation_energy_from_ions_beyond_the_cell_eV": 0.31, "states": [{"charge": 1, "net_spin_μB": 0, "structure_in_HSE06": "One Zr lies 0.36 Å from a 7-fold site of La, with 5 O at 2.05 to 2.15 Å.", "relaxation_energy_eV": {"HSE06": 1.12, "DD-r²SCAN": 1.19, "HISS": 1.22, "r²SCAN": 0.99}, "phonon_energy_meV": {"HSE06": 29, "DD-r²SCAN": 31, "HISS": 31, "r²SCAN": 29}, "Huang_Rhys_factor": {"HSE06": 33.0, "DD-r²SCAN": 34.0, "HISS": 34.0, "r²SCAN": 28.0}}, {"charge": 0, "net_spin_μB": 1, "structure_in_HSE06": "One Zr lies 0.48 Å from a 7-fold site of La, with 5 O at 2.06 to 2.17 Å.", "relaxation_is_a_rough_one_from_an_extended_curve_in": "HSE06, DD-r²SCAN, HISS and r²SCAN", "relaxation_energy_eV": {"HSE06": 0.98, "DD-r²SCAN": 1.07, "HISS": 1.08, "r²SCAN": 0.76}, "phonon_energy_meV": {"HSE06": 27, "DD-r²SCAN": 29, "HISS": 29, "r²SCAN": 26}, "Huang_Rhys_factor": {"HSE06": 30.0, "DD-r²SCAN": 31.0, "HISS": 31.0, "r²SCAN": 23.0}}], "electron_capture": {"reaction": "Zr_La(+1) + e⁻ → Zr_La(0)", "centre": "attractive", "energy_released_eV": {"HSE06": 0.5, "DD-r²SCAN": 0.78, "HISS": 0.49, "r²SCAN": 0.23}, "barrier_rests_on_an_extended_curve_in": "HSE06, DD-r²SCAN, HISS and r²SCAN", "barrier_on_the_curves_eV": {"HSE06": 0.06, "DD-r²SCAN": 0.02, "HISS": 0.08}, "Marcus's_barrier_eV": {"HSE06": 0.07, "DD-r²SCAN": 0.03, "HISS": 0.09, "r²SCAN": 0.12}, "absorbed_light_that_frees_the_carrier_eV": {"HSE06": 1.62, "DD-r²SCAN": 1.97, "HISS": 1.71, "r²SCAN": 1.22}, "doubts_on_the_cross_section": "A value over 4.1e-14 cm² passes what s-wave scattering allows at 300 K, so it only shows that the capture is very fast.", "direct_multiphonon_cross_section_at_300_K_cm²": {"HSE06": 3.3e-14, "DD-r²SCAN": 1.6e-13, "HISS": 1.4e-14, "r²SCAN": 7e-15}, "its_range_among_the_hybrids_in_decades": 1.1, "in_HSE06": {"coupling_eV_per_u½Å": 0.055, "coupling_taken_at": "Zr_La(0)", "Sommerfeld_factor_at_300_K": 6.4, "coefficient_at_300_K_cm³_per_s": 3.8e-07, "cross_section_cm²": {"150 K": 3e-14, "450 K": 3.4e-14}, "its_activation_energy_near_300_K_eV": 0.0}}, "hole_capture": {"reaction": "Zr_La(0) + h⁺ → Zr_La(+1)", "centre": "neutral", "energy_released_eV": {"HSE06": 4.74, "DD-r²SCAN": 5.25, "HISS": 5.4, "r²SCAN": 4.0}, "barrier_on_the_curves_eV": {"HSE06": "over 2.5", "DD-r²SCAN": "over 2.5", "HISS": "over 2.5"}, "Marcus's_barrier_eV": {"HSE06": "over 2.5", "DD-r²SCAN": "over 2.5", "HISS": "over 2.5", "r²SCAN": "over 2.5"}, "emitted_light_eV": {"HSE06": 3.62, "DD-r²SCAN": 4.06, "HISS": 4.18, "r²SCAN": 3.01}, "its_width_at_0_K_eV": {"HSE06": 0.49, "DD-r²SCAN": 0.51, "HISS": 0.52, "r²SCAN": 0.48}, "doubts_on_the_cross_section": "In HSE06 the capture releases over three times its relaxation energy, where one vibration gives far too little, and other routes usually take over. The coupling along the line is very weak, as it is where symmetry forbids it, so other vibrations, or a band just past the edge, may carry the capture.", "direct_multiphonon_cross_section_at_300_K_cm²": {"HSE06": "under 1e-24", "DD-r²SCAN": "under 1e-24", "HISS": "under 1e-24", "r²SCAN": "under 1e-24"}, "in_HSE06": {"coupling_eV_per_u½Å": 0.0028, "coupling_taken_at": "Zr_La(0)", "Sommerfeld_factor_at_300_K": 1.0}}, "agreement_between_methods": {"the_level_lies": {"in the gap's upper half": "HSE06, DD-r²SCAN, HISS and r²SCAN"}, "the_lower_barrier_on_the_curves_is": {"the electron's": "HSE06, DD-r²SCAN, HISS and r²SCAN"}, "the_electron's_capture_is": {"not inverted": "HSE06, DD-r²SCAN, HISS and r²SCAN"}, "the_hole's_capture_is": {"inverted": "HSE06, DD-r²SCAN, HISS and r²SCAN"}, "range_of_λ_among_the_hybrids_as_percent_of_its_mean": 9}, "atoms_in_HSE06": {"orbital_that_takes_the_carrier": "By Löwdin's projections at x = 0.5 and one k-point, which can make like atoms differ, it has 30% on Zr1 (mostly d), 11% on La4 (mostly d), 11% on La3 (mostly d) and 6% on La7 (mostly d), and 7% on the half of the atoms that is furthest from the defect.", "bonds_and_near_distances_that_change_most_Å_from_+1_to_0": ["La3–O10 2.852 → 2.988", "La4–O9 2.819 → 2.948", "O3–Zr1 2.052 → 2.175", "O11–La5 2.725 → 2.832", "La6–O12 2.708 → 2.794", "La2–O8 2.662 → 2.742"], "columns": "atom | place at x = 0, in Å from the defect's middle | move to x = 1, in Å | moments at x = 0 and 1, in μB | Bader charges likewise", "nearest_atoms": ["Zr1 | 0.00 0.00 0.00 | -0.10 -0.06 -0.05 | 0.00 0.34 | 2.62 2.31", "O1 | -1.62 1.19 -0.40 | 0.00 0.11 0.01 | 0.00 0.03 | -1.39 -1.41", "O2 | 0.22 -2.00 -0.41 | 0.09 -0.06 0.01 | 0.00 0.03 | -1.39 -1.41", "O3 | 1.78 1.01 -0.17 | 0.00 0.00 -0.07 | 0.00 0.01 | -1.40 -1.42", "O4 | 0.08 0.05 -2.09 | 0.05 0.04 -0.10 | 0.00 0.04 | -1.38 -1.41", "O5 | -1.31 -0.76 1.53 | -0.03 -0.02 -0.02 | 0.00 0.01 | -1.45 -1.46", "O6 | 0.10 2.54 1.90 | 0.03 0.07 0.03 | 0.00 0.00 | -1.46 -1.46", "O7 | 2.26 -1.21 1.93 | 0.06 -0.02 0.02 | 0.00 0.00 | -1.46 -1.46", "La1 | 0.19 -2.21 -2.87 | -0.02 0.02 0.02 | 0.00 0.06 | 2.15 2.12", "La2 | 2.07 1.16 -2.81 | 0.02 0.00 0.01 | 0.00 0.01 | 2.15 2.13", "La3 | -3.73 0.15 0.29 | 0.07 -0.02 -0.03 | 0.00 0.10 | 2.14 2.08", "La4 | -1.74 -3.30 0.28 | 0.01 0.07 -0.04 | 0.00 0.10 | 2.14 2.08", "La5 | 2.08 3.44 0.34 | -0.03 -0.04 -0.02 | 0.00 0.01 | 2.15 2.15", "La6 | 4.04 0.05 0.35 | -0.05 -0.01 -0.01 | 0.00 0.01 | 2.15 2.15", "O8 | 0.16 2.30 -4.28 | -0.03 0.05 -0.04 | 0.00 0.00 | -1.47 -1.47", "La7 | -3.77 -2.15 -2.77 | 0.02 0.02 0.03 | 0.00 0.05 | 2.15 2.12", "O9 | -3.80 -4.44 1.83 | -0.05 -0.03 0.04 | 0.00 0.00 | -1.47 -1.47", "O10 | -5.77 -1.09 1.85 | -0.06 -0.03 0.04 | 0.00 0.00 | -1.47 -1.47", "O11 | 2.14 5.71 1.83 | 0.00 0.04 0.04 | 0.00 0.00 | -1.47 -1.47", "O12 | 6.03 -1.04 1.82 | 0.02 -0.02 0.04 | 0.00 0.00 | -1.47 -1.47"]}, "curves_in_HSE06": {"columns": "x | Q in u½Å | the cell's energy in eV above its own minimum, of Zr_La(+1) | of Zr_La(0). Brackets mark a point that the curve leaves out, as one charge's electrons are changing their state there or before it, and a dash one that wasn't obtained.", "points": ["-1.74 | -4.98 | 2.607 | –", "-1.29 | -3.68 | 1.405 | –", "-0.85 | -2.42 | 0.604 | –", "-0.41 | -1.18 | 0.142 | (0.582)", "0.00 | 0.00 | 0.000 | (0.438)", "0.25 | 0.71 | 0.051 | (0.332)", "0.50 | 1.43 | 0.204 | 0.167", "0.75 | 2.14 | 0.458 | 0.044", "1.00 | 2.86 | 0.810 | 0.000", "1.45 | 4.15 | 1.698 | 0.154", "1.89 | 5.40 | 2.848 | 0.608", "2.34 | 6.68 | 4.332 | 1.404", "2.81 | 8.03 | 6.197 | 2.602"]}, "repeats": {"HSE06_in_70_sites_at_one_k_point": {"note": "A relaxation energy is a rough one, from an extended curve.", "level_above_valence_band_eV": 4.7, "distance_u½Å": 2.58, "relaxation_energies_eV": [1.11, 0.98], "barriers_eV": {"electron": 0.05, "hole": "over 2.5"}}}, "host_crystal": {"primitive_cell_Å": ["3.9352 0.0000 0.0000", "-1.9676 3.4080 0.0000", "0.0000 0.0000 6.1270"], "supercell_matrix": [[2, 4, 0], [2, -2, 0], [-1, -2, -2]], "nearest_image_Å": 13.6, "means_over_directions_in_r²SCAN": {"optical_permittivity": 4.45, "static_permittivity": 26.2, "mean_longitudinal_optical_phonon_meV": 64}, "masses_of_one_band_and_valley_in_HSE06": {"electron": {"density_of_states": 1.0, "harmonic_mean": 1.0}, "hole": {"density_of_states": 2.3, "harmonic_mean": 1.9}}}, "notes_on_the_results": {"notes_with_values_in_HSE06_unless_they_name_another_method": ["This Zr_La(+1) lies 0.02 eV above the lowest that was found at that charge. The level between the two charges' lowest states is at 4.76 eV from the valence band's edge."]}, "run_times": ["HSE06 relaxation and search for lower electronic states in our DFT code, 3 runs (120 atoms): 23 to 33 s each on one H200.", "HSE06 in our DFT code: both charges' relaxations, the points of both curves, and the searches for lower electronic states, 2 runs (70 to 120 atoms): 115 to 155 s each on one H200.", "HSE06 relaxation of the perfect supercell, and band edges in the primitive cell, in our DFT code, 2 runs (70 to 120 atoms): 16 to 19 s each on one H200.", "HSE06 electron–phonon couplings with the band edges in our DFT code (120 atoms): 116 s on one H200.", "DD-r²SCAN in our DFT code: both charges' relaxations, the points of both curves, and the searches for lower electronic states (120 atoms): 202 s on one H200.", "DD-r²SCAN relaxation of the perfect supercell, and band edges in the primitive cell, in our DFT code (120 atoms): 19 s on one H200.", "HISS in our DFT code: both charges' relaxations, the points of both curves, and the searches for lower electronic states (120 atoms): 227 s on one H200.", "HISS relaxation of the perfect supercell, and band edges in the primitive cell, in our DFT code (120 atoms): 31 s on one H200.", "r²SCAN in our DFT code: both charges' relaxations, the points of both curves, and the searches for lower electronic states (120 atoms): 734 s on 32 vCPUs (AMD EPYC).", "r²SCAN relaxation of the perfect supercell, and band edges in the primitive cell, in our DFT code (120 atoms): 18 s on 32 vCPUs (AMD EPYC)."]}